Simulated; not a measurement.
{"formula": "Sc3RhPd2Sn3", "space_group": "P-62m", "property": "Mössbauer parameters", "of": {"nucleus": "119Sn"}, "method": {"name": "r²SCAN", "program": "dft", "known_error": "In our tests its isomer shifts missed 27 measured ones by 0.12 mm/s on average, and its splittings were typically a quarter off, and too large for tin(II)."}, "notes": ["The parameters are for atoms at rest. Velocities are for the γ ray of 23.87 keV. The splitting has the sign of eQVzz, for the excited level's tabulated quadrupole moment Q of −132 mb (Stone, IAEA, INDC(NDS)-0833, 2021).", "The isomer shift is against CaSnO₃ or SnO₂, from the density at the nucleus by a straight line that is fitted to the measured shifts of 27 sites. How well it ranks similar crystals hasn't been tested.", "Spin–orbit coupling is left out, which can move the gradients at and beside Sn. In our tests it moved some heavy elements' by next to nothing, and Bi's in Bi₂Se₃ by over half."], "structure": {"cell": {"a": 7.528, "c": 3.504}, "sites": [["Sc", "3f", 0.39, 0, 0], ["Rh", "1a", 0, 0, 0], ["Pd", "2d", "1/3", "2/3", 0.5], ["Sn", "3g", 0.7266, 0, 0.5]], "relaxed_in": "r²SCAN", "starting_structure": "a calculated one from the Open Quantum Materials Database"}, "values": {"sites": {"Sn": {"isomer_shift_mm_per_s": 1.61, "quadrupole_splitting_mm_per_s": -0.75, "Vzz_1e21_V_per_m2": 8.83, "asymmetry": 0.36, "Vzz_axis": "along c"}}}, "ground_state": {"method": "r²SCAN", "program": "dft", "energy_above_hull_meV_per_atom": 0, "magnetic_order": "none"}, "notes_on_the_results": {"notes": ["By Löwdin's projections, Sn's valence shell holds 1.37 s and 3.11 p electrons, of which the p orbital along the axis of Vzz holds 0.94 electrons, and the two across it 1.08 each on average. These counts move charge from anions to cations, so they compare only between sites with like neighbours, and to about 0.03 electron. In our tests an imbalance of under 0.2 electron followed the gradient poorly. In a few test crystals an s electron was worth about +3.6 mm/s of shift, and a p electron −0.4."]}, "run_times": {"this_property": ["r²SCAN single point with electric field gradients (9 atoms, 2,783 k-points): 19 s on 16 vCPUs (AMD EPYC).", "r²SCAN single point with electric field gradients (9 atoms, 1,458 k-points): 46 s on 4 vCPUs (AMD EPYC).", "r²SCAN single point (9 atoms, 686 k-points): 37 s on 4 vCPUs (AMD EPYC).", "Together these used 11 vCPU-minutes."]}}